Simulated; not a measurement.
{"material": "amorphous Hf₀.₇Tb₀.₃O₁.₈₅ on GaN", "family": "amorphous insulators on GaN and silicon carbide", "design": {"channel": "GaN", "host": "Hf", "guest": "Tb", "share": 0.3, "nitrogen": 0}, "what": "one cell of amorphous Hf₀.₇Tb₀.₃O₁.₈₅", "formula": "Hf24Tb10O63", "method": "Quenched from the melt with the learned potential PET-MAD, which also gave the vibrations, and relaxed with its cell in r²SCAN (our DFT code). The gap with vibrations is from one snapshot, so its difference from the gap at rest is noisy. A gap is at Γ. It passes over one filled level for every 20 anions, and up to as many empty ones that are spread over fewer than ten atoms. The optical permittivity is from r²SCAN in VASP.", "check_against_measurements": {"summary": "Barriers for holes were compared with 18 photoemission values from three groups, mostly of simple oxides on GaN. A change of insulator within one group's values was 0.63 eV off, against 1.03 eV for predicting no change, but among the metal oxides alone it was hardly better than predicting no change. Barriers for electrons failed the same check (1.6 eV off, no better than no change), and oxynitrides, the interface's own dipole and the other properties are unchecked.", "properties": {"barrier for holes": {"bar": "missed, with an error in a change of 0.63 eV, where 0.5 was allowed and predicting no change gives 1.03", "least_change_taken_as_resolved": "0.65 eV"}}, "failed": {"barrier for electrons": "an error in a change of 1.63 eV, against a bar of 0.50 and 1.60 for predicting no change"}}, "known_limit": "Against 12 measured cases on GaN and SiC, ten of this method's conduction edges were within about 0.8 eV, as often high as low. MgO's was about 3 eV too low, and that of an oxide of Al and Ti 1.5 eV too high. So a change in the barrier for electrons between insulators was no better than predicting none. Where our DFT code holds a lanthanide's 4f shell in the core, it uses pslibrary's PAW files with an added f projector. That projector was set by agreement with VASP, so a repeat in VASP isn't wholly independent.", "caveats": ["The learned potential treated Tb as Y. DFT has Tb with its 4f shell in the core, so the edges leave out any 4f levels.", "By our own rule, a cell is partly crystallised if its cations' strongest Bragg peak is over half a perfect crystal's. Glassy ones have 0.15 to 0.4 of it, and some lie between.", "The hybrid's gaps of these glasses can miss those of real films by about 2 eV either way. Silica's is 9.9 eV against a measured 8.9 (Afanas'ev and Stesmans, 2000), and MgO's barriers on GaN are 2.3 eV for holes and 0.1 for electrons, against a measured 1.2 and 2.8 (Supardan and colleagues, 2019)."], "quench_ps": 13.8, "partly_crystallised": false, "density_g_cm3": 8.726, "optical_permittivity_zz": 4.025, "gap_ev": {"r2scan": 4.552, "hse06": 5.616, "dielectric_dependent_pbe0": 6.351, "dielectric_dependent_pbe0_with_vibrations": 6.037}, "cations": {"Hf": {"anions_around": 6.417, "median_bond_angstrom": 2.115}, "Tb": {"anions_around": 6.8, "median_bond_angstrom": 2.334}}, "largest_force_left_ev_angstrom": 0.045, "structure_from_learned_potential": {"lattice_angstrom": [[10.954, 0.0, 0.0], [0.0, 10.954, 0.0], [0.0, 0.0, 10.954]], "sites_fractional": [["Hf", 0.313, 0.3487, 0.2634], ["O", 0.3673, 0.8683, 0.6076], ["O", 0.3201, 0.5628, 0.0178], ["O", 0.9543, 0.5673, 0.6915], ["Hf", 0.3536, 0.2575, 0.5367], ["Hf", 0.5241, 0.8077, 0.5072], ["Tb", 0.8785, 0.5103, 0.3294], ["Hf", 0.6013, 0.321, 0.2651], ["O", 0.745, 0.7127, 0.7263], ["O", 0.4517, 0.8676, 0.8977], ["O", 0.9186, 0.8904, 0.006], ["Hf", 0.0631, 0.6319, 0.839], ["O", 0.4574, 0.331, 0.1476], ["O", 0.4578, 0.3696, 0.8839], ["O", 0.6475, 0.686, 0.4225], ["Tb", 0.5243, 0.4855, 0.0278], ["Hf", 0.0406, 0.1567, 0.3829], ["O", 0.1142, 0.7089, 0.0096], ["Hf", 0.1499, 0.548, 0.1088], ["O", 0.4457, 0.2218, 0.369], ["O", 0.7262, 0.0834, 0.9947], ["O", 0.974, 0.3361, 0.441], ["O", 0.2135, 0.3643, 0.101], ["O", 0.5174, 0.0977, 0.8707], ["Tb", 0.8607, 0.4396, 0.0298], ["Hf", 0.7564, 0.9941, 0.5881], ["O", 0.0784, 0.0386, 0.0835], ["O", 0.4716, 0.3739, 0.6044], ["Tb", 0.5762, 0.5108, 0.506], ["Hf", 0.9726, 0.733, 0.5839], ["Hf", 0.0842, 0.9204, 0.9249], ["O", 0.238, 0.019, 0.7227], ["O", 0.5806, 0.8958, 0.68], ["O", 0.7991, 0.9716, 0.7659], ["Hf", 0.5668, 0.7344, 0.8034], ["Hf", 0.5719, 0.9837, 0.0088], ["O", 0.6619, 0.8242, 0.9503], ["Hf", 0.3872, 0.655, 0.2861], ["O", 0.398, 0.6591, 0.8224], ["O", 0.4922, 0.8273, 0.3221], ["Hf", 0.1288, 0.17, 0.7367], ["O", 0.1013, 0.9787, 0.3717], ["O", 0.8613, 0.8589, 0.5303], ["O", 0.9718, 0.276, 0.6799], ["O", 0.7257, 0.1762, 0.6606], ["Tb", 0.8411, 0.0388, 0.1434], ["Hf", 0.7793, 0.533, 0.7727], ["O", 0.2493, 0.9242, 0.9995], ["O", 0.7234, 0.3781, 0.4027], ["O", 0.8736, 0.114, 0.484], ["O", 0.3657, 0.677, 0.4679], ["O", 0.4449, 0.0164, 0.1436], ["Tb", 0.5645, 0.2746, 0.7561], ["O", 0.7289, 0.4356, 0.6256], ["Hf", 0.0893, 0.2208, 0.0843], ["Hf", 0.2192, 0.9605, 0.5182], ["O", 0.6286, 0.5754, 0.8772], ["O", 0.1916, 0.1929, 0.2579], ["O", 0.9871, 0.798, 0.7754], ["O", 0.9958, 0.4709, 0.1769], ["O", 0.1755, 0.2221, 0.9084], ["O", 0.6744, 0.9214, 0.1855], ["O", 0.6566, 0.1494, 0.2568], ["O", 0.2506, 0.5307, 0.2632], ["O", 0.1682, 0.1418, 0.5377], ["Hf", 0.5227, 0.0308, 0.3109], ["O", 0.9508, 0.1803, 0.2312], ["Hf", 0.8267, 0.2872, 0.5477], ["Hf", 0.8242, 0.8209, 0.8662], ["O", 0.513, 0.6643, 0.6332], ["Hf", 0.3069, 0.6933, 0.6597], ["O", 0.6949, 0.4151, 0.1388], ["Hf", 0.3104, 0.7507, 0.9712], ["O", 0.807, 0.6522, 0.2161], ["O", 0.0836, 0.4789, 0.9385], ["O", 0.478, 0.4724, 0.3347], ["Tb", 0.0964, 0.4359, 0.5702], ["O", 0.2878, 0.7632, 0.1753], ["O", 0.9939, 0.5986, 0.4618], ["Tb", 0.2429, 0.9686, 0.1998], ["O", 0.1926, 0.5569, 0.7099], ["O", 0.2061, 0.7734, 0.8153], ["O", 0.8809, 0.6163, 0.9142], ["O", 0.7603, 0.3648, 0.8596], ["O", 0.0143, 0.0597, 0.8292], ["O", 0.2426, 0.369, 0.4418], ["Hf", 0.6604, 0.7454, 0.2421], ["O", 0.93, 0.2533, 0.005], ["O", 0.6207, 0.969, 0.4612], ["Hf", 0.4238, 0.9944, 0.7487], ["O", 0.4505, 0.1356, 0.6392], ["O", 0.1455, 0.7909, 0.5682], ["Tb", 0.8399, 0.1665, 0.8453], ["O", 0.3459, 0.996, 0.392], ["O", 0.529, 0.6535, 0.1561], ["Tb", 0.2678, 0.3988, 0.8769], ["O", 0.2366, 0.3158, 0.6872]]}, "structure_after_r2scan": {"lattice_angstrom": [[11.2, 0.145, 0.4], [0.145, 10.864, 0.048], [0.4, 0.048, 10.777]], "sites_fractional": [["Hf", 0.2995, 0.3373, 0.2546], ["O", 0.3762, 0.8641, 0.6301], ["O", 0.3082, 0.5562, 0.0136], ["O", 0.9807, 0.5775, 0.6954], ["Hf", 0.3463, 0.2463, 0.5317], ["Hf", 0.5368, 0.8083, 0.5072], ["Tb", 0.8597, 0.5359, 0.3525], ["Hf", 0.591, 0.3282, 0.2555], ["O", 0.7722, 0.7241, 0.7241], ["O", 0.4628, 0.8516, 0.9027], ["O", 0.9139, 0.9108, 0.0093], ["Hf", 0.0734, 0.6406, 0.8463], ["O", 0.4484, 0.3369, 0.1434], ["O", 0.4519, 0.3648, 0.868], ["O", 0.6632, 0.6822, 0.4054], ["Tb", 0.5182, 0.4846, 0.0049], ["Hf", 0.041, 0.1444, 0.3923], ["O", 0.1186, 0.7181, 0.021], ["Hf", 0.1405, 0.5493, 0.1205], ["O", 0.4389, 0.2169, 0.3583], ["O", 0.7006, 0.0991, 0.9843], ["O", 0.975, 0.3383, 0.4384], ["O", 0.1963, 0.3617, 0.1047], ["O", 0.4809, 0.0818, 0.8792], ["Tb", 0.8573, 0.466, 0.0443], ["Hf", 0.7548, 0.9891, 0.5919], ["O", 0.0956, 0.0329, 0.0827], ["O", 0.476, 0.3475, 0.5885], ["Tb", 0.5772, 0.5044, 0.507], ["Hf", 0.9837, 0.7438, 0.5859], ["Hf", 0.0869, 0.9332, 0.9185], ["O", 0.194, 0.9993, 0.737], ["O", 0.605, 0.8861, 0.6678], ["O", 0.8025, 0.9793, 0.7654], ["Hf", 0.5852, 0.7365, 0.7968], ["Hf", 0.569, 0.98, 0.0053], ["O", 0.6676, 0.8197, 0.9541], ["Hf", 0.3892, 0.6488, 0.2899], ["O", 0.4179, 0.6495, 0.8292], ["O", 0.4964, 0.8182, 0.3216], ["Hf", 0.1148, 0.177, 0.7339], ["O", 0.1172, 0.9703, 0.384], ["O", 0.8731, 0.866, 0.5245], ["O", 0.9696, 0.2781, 0.6767], ["O", 0.7166, 0.1879, 0.6622], ["Tb", 0.8192, 0.0671, 0.141], ["Hf", 0.8036, 0.5401, 0.764], ["O", 0.2652, 0.9372, 0.9653], ["O", 0.717, 0.37, 0.3941], ["O", 0.8765, 0.1135, 0.4885], ["O", 0.3823, 0.6663, 0.4786], ["O", 0.4435, 0.0165, 0.146], ["Tb", 0.5322, 0.2303, 0.7486], ["O", 0.7653, 0.4665, 0.5985], ["Hf", 0.0784, 0.215, 0.0872], ["Hf", 0.2266, 0.9537, 0.5309], ["O", 0.6445, 0.5737, 0.8643], ["O", 0.19, 0.1831, 0.2556], ["O", 0.0035, 0.8117, 0.7823], ["O", 0.9871, 0.4844, 0.1975], ["O", 0.1687, 0.221, 0.9068], ["O", 0.6655, 0.9237, 0.178], ["O", 0.6546, 0.1533, 0.2511], ["O", 0.2553, 0.5297, 0.261], ["O", 0.1667, 0.1372, 0.5423], ["Hf", 0.5254, 0.029, 0.3087], ["O", 0.9564, 0.1598, 0.2426], ["Hf", 0.8218, 0.291, 0.536], ["Hf", 0.8341, 0.8285, 0.8742], ["O", 0.5329, 0.6619, 0.6322], ["Hf", 0.3264, 0.6809, 0.671], ["O", 0.6752, 0.4082, 0.114], ["Hf", 0.3154, 0.7422, 0.9779], ["O", 0.7903, 0.6276, 0.186], ["O", 0.0768, 0.4872, 0.9514], ["O", 0.4918, 0.4845, 0.3313], ["Tb", 0.0917, 0.4385, 0.5676], ["O", 0.296, 0.7687, 0.1752], ["O", 0.9955, 0.6125, 0.4591], ["Tb", 0.2487, 0.9721, 0.2007], ["O", 0.2065, 0.5512, 0.7213], ["O", 0.2228, 0.7666, 0.818], ["O", 0.8875, 0.6355, 0.9153], ["O", 0.8031, 0.3871, 0.8625], ["O", 0.0007, 0.0777, 0.8449], ["O", 0.2427, 0.3636, 0.4385], ["Hf", 0.6521, 0.7396, 0.2185], ["O", 0.9136, 0.2455, 0.0303], ["O", 0.6249, 0.9715, 0.4525], ["Hf", 0.3664, 0.9767, 0.7938], ["O", 0.3948, 0.1173, 0.6609], ["O", 0.1581, 0.7833, 0.5686], ["Tb", 0.8336, 0.1849, 0.8466], ["O", 0.3564, 0.9927, 0.404], ["O", 0.5202, 0.654, 0.1403], ["Tb", 0.2604, 0.3975, 0.8748], ["O", 0.2255, 0.3186, 0.6819]]}, "run_times": ["r²SCAN and HSE06 on the channel's crystal in our DFT code (4 atoms): 11 s on 16 vCPUs (Intel Xeon).", "melt, quench and vibrations of the glass with PET-MAD, 6 runs (97 atoms): 1,595 to 2,672 s each on 4 vCPUs (AMD EPYC).", "r²SCAN relaxation of the glass in our DFT code, 6 runs (97 atoms): 107 to 1,004 s each on 16 vCPUs (AMD EPYC, Intel Xeon).", "levels of the glass in our DFT code, once with HSE06 and twice with dielectric-dependent PBE0, 6 runs (97 atoms): 552 to 1,578 s each on 16 vCPUs (AMD EPYC, Intel Xeon).", "melt and quench of the insulator on the channel with PET-MAD, 10 runs (291 atoms): 1,401 to 2,386 s each on 16 vCPUs (AMD EPYC).", "r²SCAN relaxation of the stack in our DFT code, 10 runs (381 atoms): 451 to 1,040 s each on 16 vCPUs (AMD EPYC, Intel Xeon)."]}